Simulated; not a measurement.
{"formula": "K3Pr2TmTe6", "space_group": "C2/m", "property": "refractive index and optical absorption", "method": {"name": "r²SCAN+rVV10 by independent particles, moved to HSE06's gap, without excitons, local fields, phonons or spin–orbit coupling", "program": "our DFT code", "known_error": "We have no test with 4f electrons held in the core, and in our tests on 54 other crystals with direct gaps over 1.2 eV, it missed the refractive index measured below the gap by 3% on average."}, "notes": ["If p, d or f levels of Te form a band edge, spin–orbit coupling mixes them, which can brighten a weak or forbidden transition, though not one that parity forbids. The 4f electrons of Pr and Tm are held in the core, so every transition from or to them is missing, and the real crystal can absorb light below these onsets.", "The onsets share the error of HSE06's gap. In our tests on six semiconductors with 4f electrons in the core, HSE06's gap was narrower than the measured one, mostly an edge of absorption, by 0.35 eV on average and by up to 0.6.", "Coordinates of k are in the reciprocal axes of the conventional cell.", "The remaining notes are on the crystal's structure and ground state.", "Pr and Tm are calculated as trivalent, with their 4f electrons held in the core, so those moments and levels are left out. Their PAW files are pslibrary's, regenerated with an added f projector that was set by agreement with VASP.", "Tm's empty 4f level may really lie below the conduction band, and narrow the gap.", "The gap in r²SCAN+rVV10 is typically 20 to 30% too narrow, by our tests.", "With spin–orbit coupling a gap in r²SCAN+rVV10 is usually too narrow, so it needn't be nearer the real one than the gap without.", "The ground state's values with spin–orbit coupling are our DFT code's without it, plus the changes that VASP finds in r²SCAN, since our DFT code can't add it with our PAW files that hold 4f electrons in the core."], "caution": "Some of these results are doubtful; see the notes after them.", "structure": {"cell": {"a": 7.876, "b": 13.644, "c": 8.523, "beta": 107.98}, "sites": [["K", "2a", 0, 0, 0], ["K", "4g", 0, 0.3293, 0], ["Pr", "4h", 0, 0.1661, 0.5], ["Tm", "2d", 0, 0.5, 0.5], ["Te", "4i", 0.2517, 0, 0.7169], ["Te", "8j", 0.2323, 0.3394, 0.7155]], "relaxed_in": "r²SCAN+rVV10", "starting_structure": "a calculated one from the Alexandria database"}, "values": {"refractive_index_at_long_wavelengths": 2.5, "electronic_permittivity": 6.27, "refractive_index_at_589_nm": 2.83, "refractive_index_at_589_nm_by_polarisation": {"perpendicular to the ab plane": 2.6, "along b": 2.94, "along a": 2.95}, "birefringence_at_long_wavelengths": 0.186, "birefringence_at_589_nm": 0.347, "abbe_number": null, "onset_of_direct_absorption_at_1_per_μm_eV": 2.7, "onset_above_band_gap_eV": 0.81, "onset_of_direct_absorption_at_10_per_μm_eV": 2.8, "direct_absorption_at_589_nm_per_μm": 0, "efficiency_of_an_ideal_solar_cell_0.5_μm_thick_by_direct_absorption_percent": 6.0}, "ground_state": {"method": "r²SCAN+rVV10", "program": "our DFT code", "energy_above_hull_meV_per_atom": 5, "magnetic_order_without_4f_moments": "none"}, "notes_on_the_results": {"notes": ["Every transition is moved up by 0.40 eV, which makes the least direct gap 2.48 eV, as in HSE06. The band gap in HSE06 is 1.89 eV, and without phonons nothing is absorbed between the two.", "The transition across r²SCAN+rVV10's least direct gap, at a point near k = (0, 0.84, 0), is forbidden or nearly so: its Kane energy 2|p|²/m is under 0.01 eV. The first transition at that point whose mean Kane energy is 1 eV or more lies 0.41 eV higher.", "The polarisations' onsets lie close together: their spread, from where one reaches 1 per μm to where all do, is 0.08 eV.", "Up to 9 eV, the mean ε₂, smoothed by 0.1 eV, has peaks of 12 at 3.1 eV and 9.5 at 5.2 eV.", "The mean index rises by 0.4644 from 656 to 486 nm, for an Abbe number of 4.0, which doesn't count, since the crystal absorbs at or near those wavelengths.", "Sunlight (AM1.5G) offers 17.2 mA/cm² above the band gap of 1.89 eV, of which a film 500 nm thick on a mirror, with no reflection at its front, absorbs 4.2 by direct transitions. With only the radiative loss of a perfect absorber with that gap, a film's efficiency would be 6.0%. With so indirect a gap a real film also absorbs with a phonon's help, as silicon does, and could be far more efficient.", "Spin–orbit coupling, which is left out, narrows the least direct gap by an estimated 0.12 eV, and may move the onsets by as much.", "The remaining notes are on the crystal's structure and ground state.", "The ground state's band edges weren't searched for again with spin–orbit coupling, so its gap with that may be too wide."]}, "run_times": {"this_property": ["Our DFT code, HSE06 single point with band energies (12 atoms, 3×3×3 k-mesh, bands at 8 k-points): 7.0 min on 16 vCPUs (Intel Xeon).", "Our DFT code, r²SCAN+rVV10 single point with independent-particle optics (12 atoms, 36 k-points, 167 bands, k·p interpolation between the k-points): 2.0 min on 4 vCPUs (Intel Xeon).", "Our DFT code, r²SCAN+rVV10 single point with independent-particle optics (12 atoms, 36 k-points, 1 k-point for the optics, 40 empty bands): 52 s on 4 vCPUs (Intel Xeon).", "Together these used 2.1 vCPU-hours."]}}